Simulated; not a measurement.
{"formula": "BaTh(PO4)2", "space_group": "C2", "property": "band gap", "method": {"name": "HSE06, without phonons or spin–orbit coupling, but for the values that name the coupling", "program": "dft"}, "notes": ["The change that spin–orbit coupling makes to the gap is from HSE06 made self-consistent with it.", "Coordinates of k are in the reciprocal axes of the conventional cell."], "values": {"band_gap_eV": 7.15, "gap_type": "indirect", "valence_top_at": "zone-boundary point k = (1, 0, 0)", "conduction_bottom_at": "Γ", "least_direct_gap_eV": 7.23, "least_direct_gap_at": "zone-boundary point k = (1, 0, 0)", "band_gap_with_spin_orbit_eV": 7.16, "least_direct_gap_with_spin_orbit_eV": 7.26}, "structure": {"cell": {"a": 7.874, "b": 5.171, "c": 8.612, "beta": 92.91}, "sites": [["Ba", "2a", 0, 0, 0], ["Th", "2b", 0, 0.0429, 0.5], ["P", "4c", 0.1057, 0.4784, 0.2662], ["O", "4c", 0.0523, 0.3013, 0.7248], ["O", "4c", 0.0582, 0.7629, 0.2957], ["O", "4c", 0.1822, 0.4473, 0.1099], ["O", "4c", 0.2207, 0.3823, 0.4087]], "relaxed_in": "r²SCAN", "starting_structure": "a calculated one from the Open Quantum Materials Database"}, "ground_state": {"method": "r²SCAN", "program": "dft", "energy_above_hull_meV_per_atom": 23, "band_gap_eV": 5.55, "band_gap_with_spin_orbit_eV": 5.48, "magnetic_order": "none"}, "notes_on_the_results": {"notes": ["The remaining notes are on the crystal's structure and ground state.", "The crystal lies 23 meV per atom above another structure of this formula, one from the Materials Project in space group C2/c."], "on_the_method": {"known_error": "In our tests on 19 crystals other than halides to which it gave over 6 eV, HSE06 missed the measured gap, mostly an edge of absorption, by 0.65 eV on average, and was usually too narrow."}}, "run_times": {"this_property": ["HSE06 single point with band energies, 2 runs (12 atoms): 20 s (30 k-points, bands at 2 k-points) and 29 s (36 k-points, bands at 8 k-points) on 16 vCPUs (Intel Xeon).", "HSE06+SOC single point with band energies (12 atoms, 30 k-points, bands at 2 k-points): 1.8 min on 16 vCPUs (Intel Xeon).", "Together these used 42 vCPU-minutes."]}}